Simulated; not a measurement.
{"formula": "Ba2Si3O8", "space_group": "P2_1", "property": "point defect", "of": {"defect": "O vacancy", "site": ["O", "2a", 0.4986, 0.3592, 0.7136]}, "method": {"name": "HSE06 supercell at one k-point, with the atoms relaxed from where r²SCAN left them after a search in PBEsol, and corrected for its size, with r²SCAN's changes of energy in a larger supercell of 208 atoms", "program": "VASP 6.6.1, with our DFT code for the band gap and the permittivities, and pydefect 0.10.1 for the correction", "known_error": "Seven anion vacancies' levels were 0.5 eV from measured ones on average; those tests had no larger supercell and no relaxation in the hybrid."}, "notes": ["Only the nearest neighbours are listed, so longer bonds may be left out. An element's sites are numbered in the order in which the structure lists them.", "The remaining notes are on the crystal's structure and ground state.", "The gap in r²SCAN is typically 20 to 30% too narrow, by our tests."], "caution": "Some of these results are doubtful; see the notes after them.", "values": {"host_band_gap_eV": 6.28, "stable_charges": null, "transition_levels": [{"charges": "+2/0", "above_valence_band_eV": null, "below_conduction_band_eV": null}]}, "structure": {"cell": {"a": 12.47, "b": 4.693, "c": 13.992, "beta": 93.49}, "sites": [["Ba", "2a", 0.0819, 0, 0.1107], ["Ba", "2a", 0.083, 0.9547, 0.6112], ["Ba", "2a", 0.356, 0.4678, 0.5308], ["Ba", "2a", 0.3568, 0.4554, 0.0329], ["Si", "2a", 0.1498, 0.0221, 0.3886], ["Si", "2a", 0.1506, 0.9311, 0.8884], ["Si", "2a", 0.2236, 0.4323, 0.7752], ["Si", "2a", 0.224, 0.5289, 0.2758], ["Si", "2a", 0.4715, 0.5256, 0.812], ["Si", "2a", 0.475, 0.5268, 0.3123], ["O", "2a", 0.0293, 0.9531, 0.4153], ["O", "2a", 0.0309, 0.0097, 0.9152], ["O", "2a", 0.1409, 0.6031, 0.8424], ["O", "2a", 0.1469, 0.356, 0.3475], ["O", "2a", 0.184, 0.8576, 0.2898], ["O", "2a", 0.1898, 0.1003, 0.7923], ["O", "2a", 0.213, 0.4494, 0.1659], ["O", "2a", 0.2135, 0.499, 0.6644], ["O", "2a", 0.2352, 0.9539, 0.9787], ["O", "2a", 0.2347, 0.9815, 0.4778], ["O", "2a", 0.3428, 0.49, 0.8272], ["O", "2a", 0.3457, 0.4971, 0.3253], ["O", "2a", 0.4649, 0.9468, 0.5886], ["O", "2a", 0.4657, 0.9443, 0.0901], ["O", "2a", 0.4962, 0.8587, 0.7855], ["O", "2a", 0.4986, 0.3592, 0.7136]], "relaxed_in": "r²SCAN", "starting_structure": "a calculated one from the Materials Project"}, "ground_state": {"method": "r²SCAN", "program": "our DFT code", "energy_above_hull_meV_per_atom": 0, "magnetic_order": "none"}, "notes_on_the_results": {"notes": ["Charges from +2 to 0 were calculated, in a supercell of 104 atoms whose images lie 9.4 Å apart. There, at one mean-value k-point, away from Γ, VASP relaxed 20 defect structures with PBEsol, and then, with r²SCAN, the best at each charge that the defect held. A relaxation stops, often at its first step in the second functional, once it is predicted to gain under 4 meV more in the first or 8 meV in the second, and that gain is counted. One that runs out of steps may have up to 50 meV left. The size correction (after Kumagai and Oba) uses a static permittivity of 6.8 to 10.0 by axis. Each of three sites of O had its own search through the charges. The numbers here are for the site O16, on which the defect costs least in r²SCAN, to within 0.1 eV, in mid-gap. Of the 16 sites that O has, only three were calculated.", "VASP then relaxed the perfect cell and three of the defect's structures in HSE06, on the same lattice. The perfect cell's atoms moved by up to 0.02 Å, which gained 0.03 eV, and the defect's structures were given the same moves beforehand. The valence-band top is the perfect cell's highest level, moved by r²SCAN's step from its k-point to the true top, and the gap of 6.3 eV is HSE06's by our DFT code.", "The study in r²SCAN has these doubts. At a charge of +2, but for the move of the valence-band top to HSE06's, holes are bound hardly more deeply than in the perfect crystal, if at all, and may lie on the host. So that charge isn't counted. Whether a charge more positive than 0 is stable isn't known, since that turns on an energy that this method can't give. The hybrid started only from its structures, so a level beside a charge of +2 isn't settled here either.", "With r²SCAN, VASP also relaxed the states that are stable or nearly so in a larger supercell, of 208 atoms whose images lie 15.6 Å apart, and corrected them likewise. That changed their energies by −0.28 eV at +2, −0.04 eV at +1 and −0.01 eV at 0. HSE06 wasn't run in that cell, and its energies at those charges are given the same changes. A still larger cell might move a level by up to as much again, either way.", "As the Fermi level rises through the gap, the defect's charge seems to go from +2 to 0. (+2/0) isn't settled, and came out 1.54 eV above the valence-band top and 4.74 eV below the conduction-band bottom. It takes more than one electron at once (negative U), and there the charge +1 lies 0.44 eV higher. No negative state was found to be stable in the gap.", "Counting from the valence-band top, the study from r²SCAN's energies, in the same gap, has (+2/0) at 1.51 eV. Not all of that study's levels are settled.", "At a charge of +2, one Si atom nearby moves 1.0 Å away from the site, and then has 4 O at 1.55 to 1.85 Å, while one other Si atom moves 0.7 Å away from the site. At a charge of 0, its 2 nearest Si (at first 1.63 Å away) move about 0.25 Å inwards.", "The defect's own relaxation in HSE06 gained 0.04 eV at +2, 0.02 eV at +1 and 0.02 eV at 0.", "The following capture's numbers are only for information, and aren't settled, since one of its two states isn't counted as stable. At a charge of +2 the defect can capture an electron from the conduction-band bottom, which frees 4.31 eV. The atoms then move, by 12.1 amu^½ Å in mass-weighted distance, and give 3.20 eV to phonons, so the emission peaks at 1.10 eV. Of that relaxation, 0.40 eV is the correction for the cell's size, mostly for the ions' polarisation beyond it. The motion and its forces are only those within the cell. By the forces that set off that motion, the phonons' mean energy is 36 meV, and so the Huang–Rhys factor is 88. That makes the band 0.80 eV wide at half its height in the cold, and 1.03 eV at 300 K. The two states' parabolas cross 0.10 eV up, which is the classical barrier to capture without light. Any error in HSE06's gap passes into these energies. This capture is at the level (+2/+1), 1.98 eV above the valence-band top and 4.31 eV below the conduction-band bottom. That isn't among the levels above, since the state at a charge of +1 misses being stable by 0.44 eV where it comes nearest. In that state, with one unpaired electron and 75% of the atoms' spin on three O and two Si, its 2 nearest Si (at first 1.63 Å away) move about 0.1 Å inwards.", "No run was made at a negative charge, since the search stops where PBEsol shows no level of the defect's own for more electrons, so such a state isn't ruled out.", "The levels on the other sites are only for information, and are from r²SCAN's energies in the first supercell, counted from HSE06's valence-band top. On O9 it costs 0.33 eV more in mid-gap, and has (+2/+1) at 1.94 eV; (+1/0) at 3.07 eV. On O4 it costs 0.16 eV more in mid-gap, and has (+2/+1) at 1.58 eV; (+1/0) at 1.61 eV. Another site is within 0.1 eV of the cheapest somewhere in the gap, and its donor and deepest levels may differ from the reported site's by over 0.25 eV, so the real crystal may have both sites' levels.", "HSE06 often makes so wide a gap too narrow, by a few tenths of an eV or, in the widest, by over 2 eV, so levels may lie further from one edge or both than is given, and one just inside the true gap may be missed."]}, "run_times": {"this_property": ["Our DFT code, r²SCAN single point (52 atoms, 12 k-points): 16 s on 16 vCPUs (AMD EPYC).", "Our DFT code, HSE06 single point with band energies (52 atoms, 6 k-points, bands at 6 k-points): 6.8 min on 32 vCPUs (AMD EPYC).", "Our DFT code, r²SCAN single point with band energies (52 atoms, 30 k-points, bands at 4 k-points): 24 s on 16 vCPUs (AMD EPYC).", "Our DFT code, r²SCAN DFPT Γ-point phonons, permittivity and Born charges with their ground state (52 atoms, 12 k-points, further k-points of its own for the field's response): 7.2 min on 16 vCPUs (AMD EPYC).", "pydefect, finite-size charge corrections, 24 runs: 2 to 5 s each on 4 vCPUs (AMD EPYC), summing to 87 s.", "Its runs, timed or not, include those on the perfect crystal, and the semilocal search for the defect's structures."]}}